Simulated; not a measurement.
{"material": "amorphous Ge₉As₅In₅Se₈₁", "nominal_atomic_percent": {"As": 5.0, "Ge": 9.0, "In": 5.0, "Se": 81.0}, "how_its_cells_were_made": "A learned potential (a NEP) cooled 6 melts of about 100 atoms (starting temperature 1200 K) at 0.7 K/ps, under 0.3 GPa, and another, PET-MAD, annealed them. VASP, in r²SCAN+rVV10 without spin, then relaxed each glass's atoms and volume at 0 K. The melts were cooled under a load, which was chosen to bring six trial glasses near their measured densities. So fast a quench leaves more disorder than a real glass has, and the composition may really crystallise or unmix.", "cells": 6, "density": {"method": "The volume that VASP's r²SCAN+rVV10 gave after the learned potential's quench.", "known_error": "It was about 4% under the measured density in 32 chalcogenide glasses and films.", "g_per_cm3": 4.4}, "thermal_conductivity": {"method": "Calculated by the harmonic theory of Allen and Feldman, in r²SCAN+rVV10 without spin, by our plane-wave PAW DFT code. That relaxed each cell's atoms again at its volume, to 0.003 eV/Å, and found its force constants by perturbation theory, at 300 eV and Γ. They were interpolated to 4×4×4 wavevectors, with the long-ranged forces of the Born charges. Those forces are left out in cells 1, 3, 4 and 6, where the filled and empty levels at that k-point, which may be a defect's, lie within 0.5 eV, and the levels there are smeared by 0.05 eV. A mode's diffusivity sums its couplings to the others by the heat flux, and we gave that sum's delta function a Gaussian's standard deviation of 0.35 to 0.38 meV, which is four spacings of the lower half of the modes. The modes have Bose–Einstein statistics, and the structure is frozen at every temperature. Anharmonicity, the long free paths of sound waves, any electrons' heat and a film's interfaces are left out.", "known_error": "It usually reads low, and it failed its check on changes. For about 35 chalcogenide glasses and films at room temperature, it gave a median of about 0.75 of the measured value, and 0.6 to 1.15 for eight in ten. Most bulk selenides read about 0.7, as did Ge₂Sb₂Te₅, the best-measured film, while one laboratory's films and two Te-rich glasses mostly read high. It followed the changes among bulk Ge–Ga–Se glasses, but among like tellurides it did worse than assuming none. Other temperatures are unchecked, and many such glasses soften or crystallise below 600 K.", "numerical_tests": "In tests on about ten chalcogenide cells, another k-point moved the value at 300 K by up to 4%, and the recommended 500 eV by about 1% at most. Leaving out the Born charges' forces lowered it by 2 to 6%. VASP's force constants, with our own sum, gave 7% more in one cell. Twice the atoms moved GeSe₂'s by −1 ± 3%.", "cautions": ["Some of these results are doubtful; see the notes after them."], "at_300_k_w_per_m_k": 0.136, "its_standard_error_over_the_cells": 0.003, "by_cell_at_300_k_w_per_m_k": {"1": 0.143, "2": 0.137, "3": 0.132, "4": 0.143, "5": 0.129, "6": 0.13}, "thermal_diffusivity_at_300_k_mm2_per_s": 0.104, "by_temperature_w_per_m_k": {"100 K": 0.125, "150 K": 0.131, "200 K": 0.134, "250 K": 0.135, "300 K": 0.136, "400 K": 0.136, "500 K": 0.137, "600 K": 0.137}, "notes_on_the_results": {"cautions": ["In cell 3, some interpolated modes away from Γ are imaginary, and are left out."]}}, "minimum_thermal_conductivity": {"method": "Cahill and Pohl's formula, for comparison, with the speeds of sound from Voigt's averages of VASP's r²SCAN+rVV10 elastic constants. For those a learned potential proposed how the ions follow a strain.", "known_error": "It reads high. For about 35 chalcogenides, the value at 300 K was a median 1.3 times the measured one, and 1.1 to 2.1 for eight in ten. Such cells' Young's moduli average about 14% under the measured ones, so the speeds are probably a little low.", "longitudinal_and_transverse_speeds_km_per_s": [2.16, 1.16], "at_300_k_w_per_m_k": 0.25, "at_high_temperature_w_per_m_k": 0.26}, "thermodynamics": {"method": "Our harmonic sums over the same r²SCAN+rVV10 modes of our DFT code, at constant volume.", "known_error": "They weren't checked against measurements. They leave out anharmonicity, expansion, the glass transition and the configurational entropy.", "heat_capacity_j_per_g_k": {"100 K": 0.222, "150 K": 0.261, "200 K": 0.28, "250 K": 0.291, "300 K": 0.297, "400 K": 0.303, "500 K": 0.306, "600 K": 0.308}, "vibrational_entropy_at_300_k_j_per_k_and_mole_of_atoms": 42.8, "zero_point_energy_mev_per_atom": 25.5}, "vibrations": {"method": "Our sums over the same harmonic r²SCAN+rVV10 modes and Allen–Feldman diffusivities of our DFT code, with the cells pooled. A participation ratio is 1 where all atoms share a mode's energy equally.", "known_error": "They weren't checked against measurements. In four cells of various glasses, VASP's wavenumbers agreed within about 5 cm⁻¹ (root mean square). So small a cell describes the lowest band poorly, and overstates a localised mode's participation ratio.", "columns": ["per cent of the modes", "their mean diffusivity in mm²/s", "per cent of the conductivity at 300 K", "their mean participation ratio at Γ", "per cent of the infrared intensity at Γ, by the Born charges of cells 2 and 5"], "by_wavenumber_per_cm": {"0 to 20": [3.2, 0.412, 13.3, 0.4, 0.2], "20 to 40": [10.0, 0.263, 26.7, 0.48, 1.1], "40 to 60": [11.8, 0.186, 22.2, 0.46, 3.4], "60 to 80": [10.9, 0.138, 15.1, 0.44, 4.4], "80 to 100": [9.4, 0.098, 9.2, 0.41, 3.5], "100 to 120": [8.4, 0.071, 5.9, 0.34, 3.8], "120 to 140": [6.1, 0.041, 2.4, 0.23, 5.0], "140 to 160": [2.6, 0.014, 0.3, 0.1, 5.4], "160 to 180": [2.1, 0.011, 0.2, 0.08, 4.7], "180 to 200": [4.6, 0.012, 0.5, 0.09, 9.5], "200 to 220": [4.5, 0.014, 0.6, 0.11, 10.0], "220 to 240": [5.9, 0.016, 0.9, 0.11, 12.5], "240 to 260": [7.0, 0.018, 1.1, 0.13, 11.9], "260 to 280": [7.8, 0.015, 1.0, 0.11, 11.5], "280 to 300": [4.2, 0.011, 0.4, 0.07, 9.3], "300 to 320": [1.4, 0.005, 0.1, 0.05, 3.3], "320 to 340": [0.1, 0.0, 0.0, 0.02, 0.3]}}, "run_times": ["r²SCAN+rVV10 relaxation, perturbation theory and Allen–Feldman sums in our DFT code, 4 runs (100 atoms): 971 to 1,066 s each on 16 vCPUs (AMD EPYC).", "r²SCAN+rVV10 relaxation, perturbation theory with a field and Allen–Feldman sums in our DFT code, 2 runs (100 atoms): 1,065 to 1,100 s each on 16 vCPUs (AMD EPYC)."]}